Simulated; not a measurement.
{"material": "amorphous Zr₀.₉Sr₀.₁O₁.₉ on monolayer MoTe₂", "family": "amorphous insulators on monolayer channels", "design": {"channel": "MoTe2", "host": "Zr", "guest": "Sr", "share": 0.1, "nitrogen": 0}, "what": "one periodic stack of amorphous Zr₀.₉Sr₀.₁O₁.₉ and monolayer MoTe₂, with two interfaces", "formula": "Mo12Sr5Zr42H8O93Te24", "method": "A stack is periodic, with one perfect trigonal prismatic sheet of 12 formula units between the two faces of a film of the insulator. The film was melted and quenched alone by the learned potential PET-MAD, with every mass set to 25 u, and four hydrogens on each face, which extra anions balance (two H₂O in an oxide). Restraints kept it within 21 Å, the anions apart, and each hydrogen on an anion near its face. That potential, with D3's dispersion, laid the sheet on the film and set the stack's height. Then r²SCAN+rVV10 relaxed its atoms for up to about eight steps at Γ, and r²SCAN at one other k-point lined up the sheet and the film's middle by the potentials at their atoms. The insulator's edges are medians over 6 cells of the glass alone, which PET-MAD quenched and r²SCAN relaxed. They are from PBE0 with 1/ε∞ of exact exchange, in one snapshot of PET-MAD's zero-point and 300 K vibrations. The sheet is cut from the 2H crystal, as r²SCAN+rVV10 relaxes that. Its edges are the free sheet's in HSE06, each moved as spin–orbit coupling moves r²SCAN's. The code is our DFT code, but for the crystal, the spin–orbit shifts and the glass's ε∞, which are VASP's.", "check_against_measurements": {"summary": "This method failed its check, against 20 barriers for holes by photoemission on MoS₂ and WS₂ of one or more layers. A change of insulator was 1.31 eV off (root mean square), where 0.5 was allowed and predicting no change gives 1.28. The values were 1.0 eV off, and the worst, one each of TiO₂ and ZnO, 2.5 eV. Three changes of channel on silica were 0.95 eV off, against 0.57. Six conduction edges by internal photoemission were from 0.4 eV too low to 1.4 eV too high. These figures are from before hydrogen was tethered to the anions in the melt. The channel's gap, which the barrier for electrons subtracts, is unchecked, as are the density, the permittivity and the bonds.", "properties": {}}, "caveats": ["The barriers rest on the dipoles of the film's faces, which the potential and the assumed amount of hydrogen set, and the standard errors leave that out. The potential feels no long-range field, and nothing keeps a film unpolarised. So a stack's barriers are for the film's middle, between faces whose own can differ by 2 eV. An insulator that is grown on a sheet may meet it quite differently, and its screening of the sheet's gap isn't included.", "A stack has a gap if r²SCAN gives it over 0.3 eV at its one k-point. The others are averaged in, and the mean is unsound if they are the majority.", "By our own rule, a cell is partly crystallised if its cations' strongest Bragg peak is over half a perfect crystal's. Glassy ones have 0.15 to 0.4 of it, and some lie between.", "The hybrid's gaps of these glasses can miss those of real films by about 2 eV either way. Silica's is 9.9 eV against a measured 8.9 (Afanas'ev and Stesmans, 2000).", "The quick quench leaves defects in some films, such as molecules of water, or silicon with under four anions."], "this_stack": {"electron_barrier_ev": 1.526, "hole_barrier_ev": 2.675, "r2scan_gap_at_one_k_point_ev": 1.523}, "mean_of_all_stacks": {"electron_barrier_ev": 1.732, "hole_barrier_ev": 2.469, "percent_with_a_gap": 100.0}, "partly_crystallised": false, "strongest_bragg_peak_of_the_cations": 0.229, "closest_pair_across_without_hydrogen": {"atoms": "Te–O", "angstrom": 3.14}, "hydrogens_on_no_anion": 0, "oxygens_with_two_or_more_hydrogens": 0, "quench_ps": 13.8, "structure_from_learned_potential": {"lattice_angstrom": [[12.271, 0.0, 0.0], [-6.135, 10.627, 0.0], [0.0, 0.0, 25.614]], "sites_fractional": [["Mo", 0.197, 0.6971, 0.0615], ["Te", 0.8634, 0.3644, 0.9932], ["Te", 0.8631, 0.3629, 0.132], ["Mo", 0.366, 0.0309, 0.0597], ["Te", 0.0303, 0.6962, 0.9914], ["Te", 0.0317, 0.699, 0.1322], ["Mo", 0.1966, 0.1975, 0.0597], ["Te", 0.8643, 0.8635, 0.9907], ["Te", 0.8647, 0.8638, 0.1303], ["Mo", 0.3639, 0.5309, 0.0604], ["Te", 0.0296, 0.1979, 0.9902], ["Te", 0.0317, 0.1961, 0.1315], ["Mo", 0.5309, 0.8639, 0.0605], ["Te", 0.1954, 0.5294, 0.9912], ["Te", 0.1976, 0.5305, 0.1312], ["Mo", 0.5314, 0.3638, 0.0602], ["Te", 0.1972, 0.0297, 0.9903], ["Te", 0.2003, 0.0322, 0.1292], ["Mo", 0.6969, 0.6965, 0.0606], ["Te", 0.3642, 0.364, 0.9901], ["Te", 0.364, 0.3631, 0.1296], ["Mo", 0.865, 0.0313, 0.0605], ["Te", 0.5306, 0.697, 0.9904], ["Te", 0.5309, 0.6976, 0.1308], ["Mo", 0.696, 0.1966, 0.0614], ["Te", 0.3634, 0.8616, 0.9903], ["Te", 0.3653, 0.8654, 0.1306], ["Mo", 0.8642, 0.5319, 0.0625], ["Te", 0.532, 0.1972, 0.99], ["Te", 0.5295, 0.197, 0.1309], ["Mo", 0.0313, 0.8637, 0.0608], ["Te", 0.6988, 0.5304, 0.9909], ["Te", 0.6955, 0.5301, 0.1316], ["Mo", 0.0305, 0.3628, 0.0619], ["Te", 0.6973, 0.0309, 0.9907], ["Te", 0.6984, 0.0311, 0.1303], ["Sr", 0.3819, 0.4115, 0.5252], ["Zr", 0.7098, 0.543, 0.5392], ["Zr", 0.4762, 0.4033, 0.3037], ["O", 0.1093, 0.0599, 0.4227], ["Zr", 0.4245, 0.9007, 0.3889], ["Zr", 0.1806, 0.936, 0.4079], ["Zr", 0.3869, 0.1639, 0.615], ["O", 0.9086, 0.9084, 0.3642], ["O", 0.6804, 0.185, 0.6181], ["O", 0.5862, 0.4156, 0.4838], ["O", 0.4652, 0.352, 0.6173], ["O", 0.0864, 0.1301, 0.31], ["Zr", 0.6744, 0.213, 0.5414], ["Zr", 0.8632, 0.2623, 0.807], ["Zr", 0.8685, 0.5515, 0.6342], ["O", 0.2124, 0.9651, 0.4962], ["O", 0.2025, 0.9904, 0.7624], ["O", 0.7189, 0.5798, 0.621], ["O", 0.4307, 0.2149, 0.3016], ["Zr", 0.5493, 0.7723, 0.449], ["O", 0.8483, 0.1452, 0.3697], ["Sr", 0.0715, 0.6675, 0.4905], ["O", 1.0, 0.9545, 0.7234], ["O", 0.6059, 0.9289, 0.3969], ["O", 0.7359, 0.8955, 0.7418], ["O", 0.4891, 0.5431, 0.2531], ["O", 0.0413, 0.4088, 0.6868], ["O", 0.2931, 0.3066, 0.7481], ["O", 0.0616, 0.3109, 0.7966], ["O", 0.8104, 0.1594, 0.5214], ["O", 0.0447, 0.1685, 0.5281], ["Zr", 0.2095, 0.7894, 0.6289], ["Zr", 0.1651, 0.0985, 0.4987], ["O", 0.013, 0.7964, 0.4299], ["O", 0.3049, 0.5649, 0.7417], ["Zr", 0.1269, 0.2195, 0.6122], ["O", 0.9753, 0.2752, 0.6053], ["O", 0.3511, 0.8198, 0.3138], ["O", 0.91, 0.6738, 0.5622], ["O", 0.4642, 0.5657, 0.4477], ["Zr", 0.3852, 0.9551, 0.5138], ["O", 0.5412, 0.7991, 0.6217], ["O", 0.4262, 0.8486, 0.4687], ["O", 0.2916, 0.2881, 0.2558], ["O", 0.572, 0.5926, 0.5525], ["Zr", 0.9386, 0.8429, 0.5919], ["Zr", 0.1735, 0.3898, 0.7279], ["O", 0.4959, 0.8699, 0.709], ["O", 0.6335, 0.1719, 0.4603], ["O", 0.0552, 0.4842, 0.5387], ["O", 0.9462, 0.3684, 0.8693], ["O", 0.0127, 0.5494, 0.3299], ["Zr", 0.8488, 0.2399, 0.6617], ["Zr", 0.6139, 0.2444, 0.3138], ["O", 0.3826, 0.9848, 0.6342], ["O", 0.0526, 0.6086, 0.6212], ["O", 0.796, 0.5808, 0.3861], ["O", 0.3952, 0.6965, 0.3898], ["O", 0.8452, 0.1606, 0.7332], ["O", 0.2296, 0.1361, 0.658], ["Zr", 0.1239, 0.4821, 0.6127], ["O", 0.1927, 0.3889, 0.5691], ["O", 0.4551, 0.2135, 0.6954], ["O", 0.2076, 0.3934, 0.468], ["Zr", 0.4386, 0.3947, 0.6896], ["O", 0.8002, 0.8678, 0.2666], ["O", 0.2791, 0.6545, 0.6361], ["O", 0.6793, 0.9216, 0.4919], ["O", 0.7693, 0.8315, 0.5624], ["O", 0.6138, 0.1125, 0.7117], ["O", 0.6869, 0.7528, 0.4138], ["O", 0.7608, 0.0399, 0.6427], ["O", 0.2616, 0.3921, 0.6596], ["O", 0.5732, 0.5606, 0.3466], ["O", 0.7993, 0.3823, 0.6742], ["O", 0.611, 0.1511, 0.2514], ["O", 0.2019, 0.7915, 0.7092], ["Zr", 0.5685, 0.9861, 0.6337], ["Zr", 0.1749, 0.1207, 0.73], ["O", 0.5483, 0.8795, 0.2439], ["O", 0.8855, 0.03, 0.4505], ["O", 0.5462, 0.0014, 0.5566], ["O", 0.3276, 0.0074, 0.236], ["Zr", 0.8758, 0.836, 0.4413], ["O", 0.6615, 0.4232, 0.2859], ["Zr", 0.4924, 0.236, 0.4481], ["Zr", 0.6302, 0.5473, 0.4176], ["Zr", 0.4589, 0.9789, 0.2659], ["O", 0.5095, 0.0552, 0.3403], ["Zr", 0.246, 0.0956, 0.2709], ["O", 0.2507, 0.8054, 0.5514], ["O", 0.5032, 0.9447, 0.8083], ["Sr", 0.385, 0.984, 0.7397], ["O", 0.8117, 0.8139, 0.6565], ["Sr", 0.7378, 0.6753, 0.738], ["O", 0.099, 0.3007, 0.3764], ["O", 0.0022, 0.3193, 0.2861], ["Zr", 0.7478, 0.092, 0.4387], ["O", 0.9199, 0.3068, 0.4439], ["O", 0.0849, 0.8567, 0.6376], ["Zr", 0.6448, 0.303, 0.7206], ["O", 0.553, 0.3422, 0.3851], ["O", 0.9072, 0.6562, 0.6968], ["O", 0.4739, 0.1627, 0.5399], ["Zr", 0.1795, 0.3261, 0.3009], ["Zr", 0.0441, 0.3337, 0.5049], ["Zr", 0.8763, 0.995, 0.6884], ["Zr", 0.0577, 0.8194, 0.726], ["Zr", 0.1983, 0.6506, 0.3458], ["O", 0.1651, 0.9623, 0.3307], ["O", 0.973, 0.9271, 0.5158], ["Zr", 0.8517, 0.0128, 0.5347], ["O", 0.9699, 0.0295, 0.6098], ["Zr", 0.8365, 0.5371, 0.3208], ["O", 0.7547, 0.4031, 0.5581], ["O", 0.0801, 0.9777, 0.2343], ["Zr", 0.4151, 0.6894, 0.6875], ["Zr", 0.9681, 0.879, 0.2916], ["Zr", 0.6374, 0.7058, 0.613], ["O", 0.7952, 0.3445, 0.3436], ["O", 0.7721, 0.6586, 0.4772], ["O", 0.253, 0.1835, 0.5676], ["O", 0.5225, 0.6006, 0.6806], ["O", 0.602, 0.4444, 0.729], ["O", 0.3331, 0.2282, 0.4653], ["O", 0.7491, 0.0929, 0.828], ["O", 0.3303, 0.3802, 0.3532], ["O", 0.3839, 0.0302, 0.43], ["Zr", 0.9904, 0.1026, 0.3777], ["Zr", 0.2929, 0.4911, 0.4035], ["Sr", 0.5866, 0.7471, 0.3099], ["O", 0.9434, 0.7486, 0.7914], ["O", 0.1351, 0.5278, 0.4082], ["O", 0.2219, 0.7916, 0.4006], ["O", 0.9185, 0.7022, 0.2835], ["Zr", 0.9677, 0.366, 0.3687], ["O", 0.7395, 0.3139, 0.784], ["O", 0.054, 0.1813, 0.6936], ["O", 0.2352, 0.5167, 0.3185], ["Zr", 0.6603, 0.0024, 0.7608], ["H", 0.6251, 0.9299, 0.2246], ["H", 0.4391, 0.519, 0.2219], ["H", 0.9295, 0.2452, 0.2738], ["H", 0.797, 0.8728, 0.2292], ["H", 0.9699, 0.8026, 0.8219], ["H", 0.9263, 0.4013, 0.8988], ["H", 0.0973, 0.3538, 0.8293], ["H", 0.5297, 0.977, 0.8431]]}, "structure_after_r2scan": {"lattice_angstrom": [[12.271, 0.0, 0.0], [-6.135, 10.627, 0.0], [0.0, 0.0, 25.614]], "sites_fractional": [["Mo", 0.2311, 0.7422, 0.0648], ["Te", 0.9123, 0.4251, 0.0033], ["Te", 0.9128, 0.4244, 0.1293], ["Mo", 0.4147, 0.1088, 0.0633], ["Te", 0.0806, 0.7578, 0.9915], ["Te", 0.0816, 0.7604, 0.1387], ["Mo", 0.2293, 0.2417, 0.062], ["Te", 0.9148, 0.9255, 0.9995], ["Te", 0.9114, 0.9236, 0.126], ["Mo", 0.4135, 0.6079, 0.0624], ["Te", 0.0789, 0.2598, 0.9897], ["Te", 0.0808, 0.2568, 0.137], ["Mo", 0.5981, 0.924, 0.0632], ["Te", 0.2446, 0.5914, 0.9907], ["Te", 0.2486, 0.5915, 0.1375], ["Mo", 0.598, 0.425, 0.0625], ["Te", 0.2468, 0.0901, 0.9899], ["Te", 0.2488, 0.0952, 0.1357], ["Mo", 0.7304, 0.7402, 0.0621], ["Te", 0.4141, 0.4247, 0.9984], ["Te", 0.4129, 0.4236, 0.1246], ["Mo", 0.9134, 0.1086, 0.0632], ["Te", 0.5806, 0.7581, 0.9891], ["Te", 0.581, 0.7554, 0.1356], ["Mo", 0.7283, 0.2399, 0.0649], ["Te", 0.4138, 0.9241, 0.0003], ["Te", 0.4174, 0.9266, 0.1271], ["Mo", 0.9143, 0.6094, 0.0651], ["Te", 0.5813, 0.2574, 0.99], ["Te", 0.5787, 0.2598, 0.1376], ["Mo", 0.0971, 0.9249, 0.0642], ["Te", 0.7499, 0.5913, 0.9897], ["Te", 0.745, 0.5912, 0.1373], ["Mo", 0.0969, 0.425, 0.0646], ["Te", 0.7467, 0.0923, 0.9901], ["Te", 0.7477, 0.0901, 0.1374], ["Sr", 0.3691, 0.3948, 0.5235], ["Zr", 0.6966, 0.5285, 0.5379], ["Zr", 0.4649, 0.3906, 0.3014], ["O", 0.0941, 0.0423, 0.4216], ["Zr", 0.4154, 0.8877, 0.3873], ["Zr", 0.1704, 0.9212, 0.4062], ["Zr", 0.3732, 0.1486, 0.6138], ["O", 0.8952, 0.8944, 0.3621], ["O", 0.672, 0.1699, 0.6173], ["O", 0.5725, 0.4001, 0.4834], ["O", 0.4485, 0.3372, 0.6159], ["O", 0.072, 0.1149, 0.3073], ["Zr", 0.6637, 0.1984, 0.5411], ["Zr", 0.8454, 0.2449, 0.8101], ["Zr", 0.8547, 0.5341, 0.6325], ["O", 0.1981, 0.9462, 0.4942], ["O", 0.1887, 0.9763, 0.7609], ["O", 0.7069, 0.5661, 0.6196], ["O", 0.4229, 0.2039, 0.2993], ["Zr", 0.5353, 0.7541, 0.4473], ["O", 0.8363, 0.1311, 0.3689], ["Sr", 0.0579, 0.6519, 0.4895], ["O", 0.9854, 0.9362, 0.7222], ["O", 0.5952, 0.9145, 0.3962], ["O", 0.7208, 0.8792, 0.7421], ["O", 0.4831, 0.5341, 0.2525], ["O", 0.0248, 0.3938, 0.6876], ["O", 0.2771, 0.293, 0.7475], ["O", 0.0454, 0.298, 0.7979], ["O", 0.7983, 0.1439, 0.5209], ["O", 0.0308, 0.1506, 0.5276], ["Zr", 0.1946, 0.7721, 0.6277], ["Zr", 0.1495, 0.0788, 0.4978], ["O", 0.0014, 0.7818, 0.4277], ["O", 0.2893, 0.5509, 0.7419], ["Zr", 0.112, 0.2014, 0.6119], ["O", 0.9638, 0.2591, 0.6068], ["O", 0.3437, 0.8068, 0.3129], ["O", 0.8979, 0.658, 0.5621], ["O", 0.4517, 0.5501, 0.4466], ["Zr", 0.3733, 0.9391, 0.5127], ["O", 0.5275, 0.7839, 0.6223], ["O", 0.4162, 0.8346, 0.4679], ["O", 0.2829, 0.2764, 0.2538], ["O", 0.5583, 0.5778, 0.5515], ["Zr", 0.9234, 0.8258, 0.5919], ["Zr", 0.1573, 0.3766, 0.7287], ["O", 0.4816, 0.8556, 0.7086], ["O", 0.6217, 0.1567, 0.4603], ["O", 0.0472, 0.4687, 0.5379], ["O", 0.9145, 0.3389, 0.8747], ["O", 0.0039, 0.5368, 0.3294], ["Zr", 0.837, 0.2255, 0.6631], ["Zr", 0.6046, 0.2326, 0.3135], ["O", 0.3691, 0.9698, 0.6333], ["O", 0.0392, 0.5903, 0.6203], ["O", 0.7845, 0.5693, 0.3839], ["O", 0.3832, 0.6819, 0.3891], ["O", 0.8293, 0.1454, 0.7347], ["O", 0.2203, 0.1301, 0.6593], ["Zr", 0.1125, 0.4636, 0.6123], ["O", 0.1796, 0.3694, 0.5677], ["O", 0.4439, 0.2, 0.6935], ["O", 0.1952, 0.3751, 0.466], ["Zr", 0.4225, 0.3764, 0.6889], ["O", 0.796, 0.8586, 0.2618], ["O", 0.2656, 0.6382, 0.6354], ["O", 0.6675, 0.9041, 0.4907], ["O", 0.7553, 0.8154, 0.5629], ["O", 0.6007, 0.0978, 0.7102], ["O", 0.6751, 0.7367, 0.4126], ["O", 0.7478, 0.0241, 0.6437], ["O", 0.2396, 0.378, 0.659], ["O", 0.5574, 0.5443, 0.3468], ["O", 0.7844, 0.3663, 0.6743], ["O", 0.6027, 0.1398, 0.2511], ["O", 0.1892, 0.7762, 0.7081], ["Zr", 0.5564, 0.9719, 0.6332], ["Zr", 0.1575, 0.1057, 0.7302], ["O", 0.5541, 0.8768, 0.2461], ["O", 0.8738, 0.0167, 0.4491], ["O", 0.5342, 0.9871, 0.5562], ["O", 0.3196, 0.9918, 0.2362], ["Zr", 0.8641, 0.8206, 0.439], ["O", 0.6523, 0.4119, 0.2857], ["Zr", 0.4802, 0.2194, 0.4479], ["Zr", 0.6187, 0.5306, 0.4164], ["Zr", 0.4541, 0.967, 0.2646], ["O", 0.5005, 0.0434, 0.3398], ["Zr", 0.239, 0.0833, 0.2679], ["O", 0.2387, 0.79, 0.5506], ["O", 0.4876, 0.9336, 0.8071], ["Sr", 0.3711, 0.9706, 0.7382], ["O", 0.7954, 0.7966, 0.6568], ["Sr", 0.7254, 0.6607, 0.7381], ["O", 0.0877, 0.2864, 0.3748], ["O", 0.9912, 0.3072, 0.2856], ["Zr", 0.7362, 0.077, 0.4376], ["O", 0.9095, 0.2939, 0.443], ["O", 0.0733, 0.8424, 0.6364], ["Zr", 0.6312, 0.2881, 0.7209], ["O", 0.5424, 0.3256, 0.3851], ["O", 0.8941, 0.6418, 0.6948], ["O", 0.4629, 0.1489, 0.5397], ["Zr", 0.1674, 0.3108, 0.2984], ["Zr", 0.0333, 0.3173, 0.5033], ["Zr", 0.8611, 0.9777, 0.6882], ["Zr", 0.0447, 0.8034, 0.7252], ["Zr", 0.191, 0.6373, 0.3442], ["O", 0.157, 0.9536, 0.3296], ["O", 0.9573, 0.9083, 0.5152], ["Zr", 0.8367, 0.9947, 0.5331], ["O", 0.9572, 0.0121, 0.6102], ["Zr", 0.8287, 0.5261, 0.3189], ["O", 0.7427, 0.3891, 0.5587], ["O", 0.0744, 0.9632, 0.2321], ["Zr", 0.4009, 0.6746, 0.6874], ["Zr", 0.9612, 0.8699, 0.2894], ["Zr", 0.6225, 0.6891, 0.6126], ["O", 0.7851, 0.3328, 0.3435], ["O", 0.7606, 0.6431, 0.4762], ["O", 0.2364, 0.1606, 0.5674], ["O", 0.505, 0.5821, 0.6798], ["O", 0.5869, 0.4287, 0.728], ["O", 0.3189, 0.2086, 0.465], ["O", 0.7324, 0.0736, 0.8282], ["O", 0.317, 0.3623, 0.3512], ["O", 0.3732, 0.0157, 0.4292], ["Zr", 0.9785, 0.0888, 0.3761], ["Zr", 0.2805, 0.4742, 0.4014], ["Sr", 0.5881, 0.7376, 0.3084], ["O", 0.9304, 0.7291, 0.7905], ["O", 0.1258, 0.514, 0.407], ["O", 0.2124, 0.7786, 0.3988], ["O", 0.9102, 0.692, 0.2828], ["Zr", 0.9571, 0.3534, 0.3675], ["O", 0.7214, 0.2947, 0.7849], ["O", 0.036, 0.1636, 0.6943], ["O", 0.2237, 0.5008, 0.3178], ["Zr", 0.6457, 0.9871, 0.7604], ["H", 0.6353, 0.9321, 0.2306], ["H", 0.4419, 0.511, 0.219], ["H", 0.9181, 0.2389, 0.2694], ["H", 0.7982, 0.8724, 0.2245], ["H", 0.9554, 0.7734, 0.8232], ["H", 0.9111, 0.3784, 0.9066], ["H", 0.0832, 0.3359, 0.831], ["H", 0.5111, 0.9632, 0.8424]]}, "definitions": "The barrier for holes is the channel's valence edge less the insulator's, and that for electrons is the insulator's conduction edge less the channel's. By our own rule, the glass's valence edge passes over one filled level for every 20 anions, which in oxides usually puts it 0.2 to 0.7 eV under the highest, and with nitrogen can put it further. Its conduction edge passes over up to as many empty levels that are spread over fewer than ten atoms.", "run_times": ["r²SCAN and HSE06 on the channel in our DFT code, 2 runs (3 to 12 atoms): 17 to 235 s each on 16 vCPUs (AMD EPYC, Intel Xeon).", "melt, quench and vibrations of the glass with PET-MAD, 6 runs (99 atoms): 1,407 to 3,397 s each on 4 vCPUs (AMD EPYC).", "r²SCAN relaxation of the glass in our DFT code, 6 runs (99 atoms): 95 to 653 s each on 16 vCPUs (AMD EPYC, Intel Xeon).", "levels of the glass in our DFT code, once with HSE06 and twice with dielectric-dependent PBE0, 6 runs (99 atoms): 239 to 383 s each on 16 vCPUs (AMD EPYC, Intel Xeon).", "melt and quench of the film with PET-MAD, 16 runs (148 atoms): 1,326 to 3,164 s each on 4 vCPUs (AMD EPYC, Intel Xeon).", "relaxation of the sheet on the film with PET-MAD and D3, 16 runs (184 atoms): 489 to 826 s each on 4 vCPUs (AMD EPYC).", "r²SCAN+rVV10 relaxation of the stack in our DFT code, 16 runs (184 atoms): 128 to 544 s each on 16 vCPUs (AMD EPYC, Intel Xeon)."]}